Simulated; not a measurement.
{"formula": "Ta4Nb3Pd", "space_group": "P4/mmm", "property": "optical response and colour of a metal", "method": {"name": "r²SCAN", "program": "dft", "known_error": "In our tests on 21 metals, its reflectance near 633 nm missed the measured one by 4 percentage points in the median, but by 19 to 28 in copper, TiN and AuAl₂, and in an earlier test by 38 in VN."}, "notes": ["The spectrum is that of independent particles, without local fields or spin–orbit coupling. The free electrons' damping isn't calculated, but taken as 0.1 eV. The transitions between bands are smeared by 0.1 eV, and their lifetimes, which would smooth peaks and dips, are left out.", "A reflectance is a flat surface's at normal incidence, and the colour is that of its mirror reflection in daylight. They and ε are means over polarisations. The film is free-standing and has that mean ε, and the sunlight is AM1.5G. The sphere is far smaller than the wavelength, and a value for a range is a mean over photon energy.", "The lowest plasmon is taken as the first energy at which ε₁ rises through zero with an ε₂ under 2, or under 5 if that zero is sharp. The strongest peak of energy loss can lie far higher. Over 8 eV ε₁ often grazes zero, so the plasmon can be many eV wide, and another zero could have counted. Its energy hasn't been tested against measurement."], "structure": {"cell": {"a": 3.301, "c": 12.944}, "sites": [["Ta", "2g", 0, 0, 0.1296], ["Ta", "2g", 0, 0, 0.3764], ["Nb", "1c", 0.5, 0.5, 0], ["Nb", "2h", 0.5, 0.5, 0.2552], ["Pd", "1d", 0.5, 0.5, 0.5]], "relaxed_in": "r²SCAN", "starting_structure": "a calculated one from the Alexandria database"}, "values": {"unscreened_plasma_energy_of_free_electrons_eV": 5.75, "least_unscreened_plasma_energy_over_polarisations_eV": 4.59, "polarisation_of_plasmon_and_onset": "across c", "lowest_plasmon_eV": 13.65, "interband_onset_eV": null, "reflectance_percent": {"450 nm": 50, "550 nm": 58, "633 nm": 63, "650 nm": 64}, "permittivity_at_633_nm": {"ε1": -8.4, "ε2": 20}, "interband_ε2": {"0.5 eV": 104, "0.75 eV": 74, "1 eV": 51, "1.25 eV": 38, "1.5 eV": 26, "2 eV": 19, "3 eV": 15, "5 eV": 17}, "plasmonic_quality_−ε1/ε2_at_633_nm": 0.43, "colour_CIELAB": {"L*": 81, "a*": 1, "b*": 7, "C*": 7}, "sunlight_absorbed_by_an_opaque_piece_percent": 33, "daylight_through_a_10_nm_film_percent": 23, "width_of_hyperbolic_range_eV": 0.0, "absorption_of_a_small_sphere_in_water_um2_per_um3": {"400 to 700 nm": 16, "700 to 1350 nm": 3.5}, "mean_interband_ε2_from_800_to_2500_nm": 56}, "ground_state": {"method": "r²SCAN", "program": "dft", "energy_above_hull_meV_per_atom": 50, "magnetic_order": "none"}, "notes_on_the_results": {"notes": ["The free electrons' plasma energy is 5.75 eV (6.2 across c and 4.6 along c). The plasmon is given for light polarised across c, where the crystal conducts best. That polarisation's ε₁ first rises through zero at 2.97 eV, but with an ε₂ of 14 that is too damped to count as a plasmon. The lowest zero that is sharp, or has little loss, is the plasmon at 13.65 eV.", "Up to 8 eV, the mean ε₂ of the transitions between bands has a local peak of 17 at 4.8 eV. For light polarised across c, the ε₂ of the transitions between bands is already over 1 at 0.3 eV, the lowest energy that is looked at, so no onset is given. A clear window, in which it stays under 1 just above the plasmon, is looked for only where the plasmon lies under 5 eV.", "At 633 nm, depending on the polarisation, it reflects 64% across c and 61% along c, a contrast of 3 points.", "The absorption of a small sphere of it in water has no strong, clear peak between 0.5 and 5 eV, but rises to 31 μm² per μm³ by 5 eV. The sphere's plasmon needs ε₁ near −3.5 and a small ε₂.", "From 2.97 eV to 3.45 eV, ε₁ is negative for one polarisation and positive for another, and that is the widest of several such stretches. But to count as hyperbolic it has to be larger in size than ε₂ in both, and no such range is 0.05 eV wide. Within that stretch it comes nearest at 3.28 eV, where ε is 0.67 + 14i across c and −0.60 + 14i along c."]}, "run_times": {"this_property": ["r²SCAN single point with independent-particle optics (8 atoms, 486 k-points, 139 bands, k·p interpolation between the k-points): 96 s on 4 vCPUs (AMD EPYC)."]}}